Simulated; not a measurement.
{"formula": "Ba2Pd6InGe", "space_group": "C2/m", "property": "Bader charges", "method": {"name": "r²SCAN, with Bader's analysis of the density", "program": "our DFT code", "known_error": "In our tests on over 100 crystals, our DFT code's and VASP's mean charges of an element differed by 0.01 e in the median, and by about 0.3 e at most, in perchlorates, where our DFT code's match a calculation with all the electrons."}, "notes": ["Sites are numbered by element in the order of the structure's list, and are given only where an element's atoms differ by 0.05 e or more.", "A Bader charge is not an oxidation state: in a salt it's usually smaller, and in an alloy it also counts how the atoms share the space.", "Our own script averages the atoms' charges, and gives any maximum of the density on a bond between two like atoms of a non-metal or metalloid to those atoms.", "Electrons between the atoms, as in an electride, count as an atom's unless the density has a maximum there."], "structure": {"cell": {"a": 12.28, "b": 5.732, "c": 8.498, "beta": 129.98}, "sites": [["Ba", "4i", 0.25, 0, 0.7957], ["Pd", "4i", 0.2518, 0, 0.3851], ["Pd", "8j", 0.0276, 0.2464, 0.2928], ["In", "2a", 0, 0, 0], ["Ge", "2d", 0, 0.5, 0.5]], "relaxed_in": "r²SCAN", "starting_structure": "a calculated one from the Alexandria database"}, "values": {"mean_charges_e": {"Ba": 1.33, "Pd": -0.53, "In": 0.35, "Ge": 0.18}, "charges_of_unlike_sites_e": {"Pd1": -0.46, "Pd2": -0.57}, "mean_basin_volumes_Å3": {"Ba": 27.1, "Pd": 22.6, "In": 22.0, "Ge": 17.5}}, "ground_state": {"method": "r²SCAN", "program": "our DFT code", "energy_above_hull_meV_per_atom": 43, "magnetic_order": "none"}, "run_times": {"this_property": ["Our DFT code, r²SCAN single point with Bader charges (10 atoms, 384 k-points): 16 s on 16 vCPUs (Intel Xeon)."]}}